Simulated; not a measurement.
{"formula": "K4Hf5O12", "space_group": "P-3m1", "property": "phonon spectrum", "method": {"name": "harmonic phonons by finite displacements in r²SCAN", "program": "Our DFT code for the forces and phonopy 4.13 for the interpolation, with our own scripts for the force constants and sums", "known_error": "In our tests of r²SCAN, 11 of 136 crystals with a measured structure had an imaginary mode, and in 7 crystals whose lowest mode was at 20i to 73i cm⁻¹, VASP's lay within 9 cm⁻¹ of it."}, "notes": ["The force constants are from frozen waves at 4 distinct wavevectors, on a superlattice that is at least 11 Å across.", "The LO–TO splitting is from Born charges and ε∞ found by perturbation theory in our DFT code with r²SCAN.", "The zone's boundary is listed only where a wave doubles the cell.", "The dispersion's lines are in the reciprocal axes of the conventional cell, and run from Γ up to the wave that doubles the primitive cell. A point with * is interpolated, which is least sure for the lowest branches, and can make a real mode imaginary. At ζ = 0 the longitudinal modes have their shift for that direction.", "A negative frequency is an imaginary one.", "The values leave out spin–orbit coupling.", "The remaining notes are on the crystal's structure and ground state.", "The gap in r²SCAN is typically 20 to 30% too narrow, by our tests."], "values": {"has_imaginary_modes": null, "highest_frequency_cm-1": 898, "optical_frequencies_at_gamma_cm-1": [-2, 76, 76, 93, 93, 112, 119, 123, 141, 143, 146, 146, 147, 154, 154, 155, 155, 165, 165, 177, 177, 179, 180, 189, 193, 209, 209, 220, 220, 225, 225, 230, 230, 247, 285, 285, 306, 318, 318, 357, 357, 365, 365, 408, 440, 440, 476, 476, 480, 487, 567, 567, 608, 608, 643, 643, 691, 699, 824, 898], "frequencies_at_zone_boundary_cm-1": {"A": [35, 35, 42, 52, 52, 91, 97, 100, 104, 104, 121, 124, 142, 142, 142, 154, 154, 154, 154, 160, 170, 170, 176, 176, 185, 185, 186, 186, 186, 216, 219, 219, 224, 224, 244, 245, 245, 297, 297, 313, 313, 341, 341, 376, 376, 408, 410, 440, 440, 476, 476, 487, 556, 563, 563, 612, 612, 641, 641, 698, 737, 854, 898], "M": [73, 77, 80, 90, 99, 103, 118, 119, 124, 131, 132, 135, 137, 139, 146, 147, 152, 153, 156, 162, 170, 170, 178, 192, 193, 201, 203, 204, 206, 222, 223, 242, 243, 248, 272, 278, 296, 298, 304, 315, 316, 325, 333, 358, 363, 396, 402, 410, 428, 456, 464, 471, 561, 585, 594, 612, 627, 647, 669, 677, 812, 813, 872], "L": [73, 78, 82, 93, 101, 108, 113, 118, 121, 129, 132, 134, 137, 141, 142, 147, 148, 156, 161, 164, 173, 177, 179, 193, 193, 195, 197, 198, 209, 210, 229, 242, 261, 262, 272, 278, 283, 291, 292, 298, 320, 326, 334, 363, 382, 393, 400, 407, 428, 457, 464, 469, 567, 584, 593, 607, 635, 648, 666, 673, 811, 812, 873]}, "dispersion_cm-1": {"(ζ, 0, 0)": {"ζ = 0": [-2, 0, 0, 0, 76, 85, 93, 93, 112, 119, 123, 141, 143, 146, 146, 147, 154, 154, 155, 157, 165, 165, 177, 177, 179, 180, 189, 193, 209, 210, 220, 225, 225, 230, 230, 242, 247, 285, 287, 306, 318, 357, 357, 360, 365, 378, 408, 440, 440, 476, 480, 487, 536, 567, 567, 608, 643, 643, 691, 699, 757, 824, 898], "ζ = 1/4*": [39, 51, 77, 93, 95, 97, 105, 107, 112, 123, 130, 137, 138, 143, 145, 146, 148, 151, 153, 164, 166, 169, 175, 182, 186, 194, 198, 198, 205, 217, 218, 228, 236, 238, 252, 266, 275, 277, 296, 308, 316, 343, 355, 358, 364, 384, 405, 431, 434, 464, 469, 474, 564, 565, 580, 610, 637, 645, 678, 686, 783, 822, 887], "ζ = 1/2": [73, 77, 80, 90, 99, 103, 118, 119, 124, 131, 132, 135, 137, 139, 146, 147, 152, 153, 156, 162, 170, 170, 178, 192, 193, 201, 203, 204, 206, 222, 223, 242, 243, 248, 272, 278, 296, 298, 304, 315, 316, 325, 333, 358, 363, 396, 402, 410, 428, 456, 464, 471, 561, 585, 594, 612, 627, 647, 669, 677, 812, 813, 872]}, "(ζ, ζ, 0)": {"ζ = 0": [-2, 0, 0, 0, 76, 85, 93, 93, 112, 119, 123, 141, 143, 146, 146, 147, 154, 154, 155, 157, 165, 165, 177, 177, 179, 180, 189, 193, 209, 210, 220, 225, 225, 230, 230, 242, 247, 285, 287, 306, 318, 357, 357, 360, 365, 378, 408, 440, 440, 476, 480, 487, 536, 567, 567, 608, 643, 643, 691, 699, 757, 824, 898], "ζ = 1/3*": [77, 92, 92, 102, 102, 123, 125, 125, 125, 125, 129, 129, 135, 135, 147, 147, 148, 156, 156, 162, 177, 177, 185, 185, 190, 201, 201, 202, 204, 229, 229, 234, 253, 265, 274, 274, 292, 292, 307, 307, 323, 334, 344, 357, 357, 392, 400, 400, 425, 459, 459, 472, 571, 597, 597, 613, 613, 636, 673, 673, 817, 817, 865], "ζ = 1/2": [73, 77, 80, 90, 99, 103, 118, 119, 124, 131, 132, 135, 137, 139, 146, 147, 152, 153, 156, 162, 170, 170, 178, 192, 193, 201, 203, 204, 206, 222, 223, 242, 243, 248, 272, 278, 296, 298, 304, 315, 316, 325, 333, 358, 363, 396, 402, 410, 428, 456, 464, 471, 561, 585, 594, 612, 627, 647, 669, 677, 812, 813, 872]}, "(0, 0, ζ)": {"ζ = 0": [-2, 0, 0, 0, 76, 76, 93, 93, 112, 119, 127, 143, 146, 146, 147, 152, 154, 154, 155, 155, 165, 165, 177, 177, 180, 181, 189, 193, 209, 209, 220, 220, 225, 225, 230, 230, 248, 285, 285, 318, 318, 357, 357, 365, 365, 408, 410, 440, 440, 476, 476, 487, 556, 567, 567, 608, 608, 643, 643, 699, 736, 855, 898], "ζ = 1/4*": [21, 21, 28, 49, 65, 65, 100, 100, 109, 113, 126, 136, 142, 144, 144, 154, 154, 154, 155, 155, 168, 168, 176, 177, 177, 178, 187, 201, 201, 207, 218, 218, 225, 225, 239, 239, 246, 290, 290, 317, 317, 347, 347, 372, 372, 408, 410, 440, 440, 476, 476, 487, 556, 565, 565, 610, 610, 642, 642, 698, 737, 855, 898], "ζ = 1/2": [35, 35, 42, 52, 52, 91, 97, 100, 104, 104, 121, 124, 142, 142, 142, 154, 154, 154, 154, 160, 170, 170, 176, 176, 185, 185, 186, 186, 186, 216, 219, 219, 224, 224, 244, 245, 245, 297, 297, 313, 313, 341, 341, 376, 376, 408, 410, 440, 440, 476, 476, 487, 556, 563, 563, 612, 612, 641, 641, 698, 737, 854, 898]}}, "density_of_states": {"bin_width_cm-1": 50, "percent_of_modes": [1, 7, 20, 16, 10, 8, 6, 6, 4, 5, 0, 5, 5, 3, 0, 1, 2, 2], "percent_imaginary": "<0.1"}, "mean_frequency_cm-1": null, "zero_point_energy_meV_per_atom": null, "vibrational_entropy_J_per_K_mol_atoms": null, "isochoric_heat_capacity_J_per_K_mol_atoms": null}, "structure": {"cell": {"a": 5.786, "c": 10.372}, "sites": [["K", "2c", 0, 0, 0.3221], ["K", "2d", "1/3", "2/3", 0.1126], ["Hf", "1a", 0, 0, 0], ["Hf", "2d", "1/3", "2/3", 0.4762], ["Hf", "2d", "1/3", "2/3", 0.7835], ["O", "6i", 0.1651, 0.8349, 0.8787], ["O", "6i", 0.4904, 0.5096, 0.6227]], "relaxed_in": "r²SCAN", "starting_structure": "a calculated one from the Materials Project"}, "ground_state": {"method": "r²SCAN", "program": "our DFT code", "energy_above_hull_meV_per_atom": 0, "magnetic_order": "none"}, "notes_on_the_results": {"notes": ["It isn't settled whether any mode is imaginary. The lowest calculated mode is 2i cm⁻¹ at Γ. That mode's stiffness is within the calculation's noise of zero. It has 100% of its kinetic energy on O, and moves the atoms mostly perpendicular to c. O moves furthest.", "The optical frequencies at Γ are without the shift of the longitudinal modes, which takes none above the highest.", "The sums over the modes don't count as values, since they need every mode to be real, which is in doubt. The sums over the zone give a mean frequency of 305 cm⁻¹, a zero-point energy of 56.7 meV per atom, and at 298 K an entropy of 23.5 and a heat capacity of 20.3 J/(K·mol of atoms). The lowest gap in the spectrum runs from 440 to 456 cm⁻¹."]}, "run_times": {"this_property": ["Our DFT code, r²SCAN single point (21 atoms, 4×4×4 k-mesh): 19 s on 4 vCPUs (AMD EPYC).", "Our DFT code, r²SCAN single point, 67 runs: from 12 s (21 atoms, 4×4×4 k-mesh) to 67 s (42 atoms, 32 k-points) on 16 vCPUs, summing to 29 min.", "Our DFT code, r²SCAN DFPT permittivity and Born charges with their ground state (21 atoms, 36 k-points, further k-points of its own for the field's response): 34 s on 4 vCPUs (AMD EPYC 9R45).", "phonopy, phonon spectrum and thermal properties from given force constants (21 atoms): 7 s on 4 vCPUs (AMD EPYC).", "phonopy, phonon density of states from given force constants (21 atoms): 4 s on 4 vCPUs (AMD EPYC).", "phonopy, phonon dispersion from given force constants (21 atoms): 2 s on 4 vCPUs (AMD EPYC).", "Together these used 7.7 vCPU-hours."]}}